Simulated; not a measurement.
{"formula": "CaPdCuZn", "space_group": "R3m", "property": "electric field gradients and quadrupole couplings", "method": {"name": "r²SCAN", "program": "our DFT code", "known_error": "In our tests on 74 crystals, 83 quadrupole couplings of various elements lay typically 10% from the measured ones, and within 25% four times in five, though small ones can be far off."}, "notes": ["The gradients are for atoms at rest. Vzz is the tensor's principal value of largest size. A coupling is the size of eQVzz/h, for the isotope's tabulated quadrupole moment Q (Stone, IAEA, INDC(NDS)-0833, 2021).", "The gradient at Pd is what is left of large parts that cancel. In our repeats of gradients over 0.3 × 10²¹ V/m² that passed our other checks, our DFT code's and VASP's sizes differed by over a quarter at 3 of 36 sites of Pd and 12 of 55 of Pt."], "caution": "Some of these results are doubtful; see the notes after them.", "values": {"sites": {"Ca": {"Vzz_1e21_V_per_m2": -3.17, "asymmetry": 0.0, "isotope": "43Ca", "quadrupole_coupling_size_MHz": 3.13, "highest_NQR_line_MHz": 0.67}, "Pd": {"Vzz_1e21_V_per_m2": 8.24, "asymmetry": 0.0, "isotope": "105Pd", "quadrupole_coupling_size_MHz": 132, "highest_NQR_line_MHz": 39.5}, "Cu": {"Vzz_1e21_V_per_m2": 5.77, "asymmetry": 0.0, "Vzz_axis": "along c", "isotope": "63Cu", "quadrupole_coupling_size_MHz": 30.7, "highest_NQR_line_MHz": 15.3}, "Zn": {"Vzz_1e21_V_per_m2": 7.95, "asymmetry": 0.0, "isotope": "67Zn", "quadrupole_coupling_size_MHz": 23.4, "highest_NQR_line_MHz": 7.03}}}, "structure": {"cell": {"a": 4.293, "c": 14.648}, "sites": [["Ca", "3a", 0, 0, 0], ["Pd", "3a", 0, 0, 0.1982], ["Cu", "3a", 0, 0, 0.8052], ["Zn", "3a", 0, 0, 0.4986]], "relaxed_in": "r²SCAN", "starting_structure": "a calculated one from the Alexandria database"}, "ground_state": {"method": "r²SCAN", "program": "our DFT code", "energy_above_hull_meV_per_atom": 76, "magnetic_order": "none"}, "notes_on_the_results": {"notes": ["By Löwdin's projections, Cu's d orbitals hold 9.81 electrons, and dxy + dx²−y² − (dxz + dyz)/2 − dz² is −0.02, with z along the axis of Vzz. These counts move charge from anions to cations, so they compare only between sites with like neighbours, and to about 0.03 electron. A positive imbalance makes Vzz more positive, but uneven p orbitals, which aren't counted, often outweigh it.", "At Ca, Pd and Zn, a coarser mesh of k-points may change the gradient by up to a quarter, or by 0.04 × 10²¹ V/m² where it is small."]}, "run_times": {"this_property": ["Our DFT code, r²SCAN single point with electric field gradients (4 atoms, 16,000 k-points): 45 s on 16 vCPUs (Intel Xeon).", "Our DFT code, r²SCAN single point with electric field gradients (4 atoms, 5,600 k-points): 1.8 min on 4 vCPUs (Intel Xeon).", "Our DFT code, r²SCAN single point (4 atoms, 3,125 k-points): 58 s on 4 vCPUs (Intel Xeon).", "Together these used 23 vCPU-minutes."]}}